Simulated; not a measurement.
{"series": "Permittivity and gap: perovskite AZrO₃ with 1 Mg for Zr and 1 W for Zr in 8 formula units, in the lowest arrangement found, stress-free", "what_changes": "A", "about": "These values are gathered from the members' own records, and the series may have further members that aren't given here. A pair of members is compared in the methods that have both. The methods disagree on it if two put it in opposite orders, each by more than any stated margin, and it's otherwise too close to tell if one is within that margin. Signs are counted likewise. A percentage is null where the mean size is within the margin. Agreement between methods doesn't show that they're right.", "quantities": [{"quantity": "1000 over the mean static permittivity", "methods_and_checks": ["DFT in VASP at 0 K, in small ordered cells, from structures that the learned potential PET-MAD proposed. Each functional has its own relaxations. A ferroelectric cell's permittivity is that of one frozen domain. So a dopant or strain that makes it more polar can lower it here, and yet raise it at room temperature, by bringing the Curie point nearer. No such permittivity has a check against measurements. Of the checks against measurements that bear on such cells, r²SCAN+rVV10 passed 2 and missed 1, as the members' records say. It missed the check of changes with doping and alloying. A doped cell is one arrangement in one shape of cell, either of which can decide the sign of a change."], "members": [{"member": "Ba", "note": "As the cell repeats, its added W and Mg atoms form endless rows of sites under 4 Å apart. Its own record lists a doubt.", "r²SCAN+rVV10": 11.5, "PBEsol": 9.7, "LDA": 15.5}, {"member": "Sr", "note": "As the cell repeats, its added W and Mg atoms form endless rows of sites under 4 Å apart.", "r²SCAN+rVV10": 23.3, "PBEsol": 21.2, "LDA": 26.1}], "agreement": {"margin": 0.4, "all methods": {"on_each_member's_sign": {"agree": 2, "disagree": 0}, "on_each_pair's_order": {"agree": 1, "disagree": 0}}, "PBEsol against r²SCAN+rVV10": {"on_each_member's_sign": {"agree": 2, "disagree": 0}, "on_each_pair's_order": {"agree": 1, "disagree": 0}, "mean_difference": -1.95, "mean_absolute_difference_as_percent_of_the_mean_size": 11.2, "mean_absolute_difference_in_changes_between_members_as_percent_of_their_mean_size": 2.5}, "LDA against r²SCAN+rVV10": {"on_each_member's_sign": {"agree": 2, "disagree": 0}, "on_each_pair's_order": {"agree": 1, "disagree": 0}, "mean_difference": 3.4, "mean_absolute_difference_as_percent_of_the_mean_size": 19.5, "mean_absolute_difference_in_changes_between_members_as_percent_of_their_mean_size": 10.2}}}, {"quantity": "the permittivity between fields of ±1 MV/cm along the most polarisable axis", "methods_and_checks": ["DFT in VASP at 0 K, in small ordered cells, from structures that the learned potential PET-MAD proposed. Each functional has its own relaxations. For such cells it has no check against measurements. A doped cell is one arrangement in one shape of cell, either of which can decide the sign of a change."], "members": [{"member": "Ba", "note": "As the cell repeats, its added W and Mg atoms form endless rows of sites under 4 Å apart. Its own record lists a doubt.", "r²SCAN+rVV10": 75.8, "PBEsol": 86.4, "LDA": 68.5}, {"member": "Sr", "note": "As the cell repeats, its added W and Mg atoms form endless rows of sites under 4 Å apart.", "r²SCAN+rVV10": 46.8, "PBEsol": 50.6, "LDA": 40.9}], "agreement": {"margin": 2.1, "all methods": {"on_each_member's_sign": {"agree": 2, "disagree": 0}, "on_each_pair's_order": {"agree": 1, "disagree": 0}}, "PBEsol against r²SCAN+rVV10": {"on_each_member's_sign": {"agree": 2, "disagree": 0}, "on_each_pair's_order": {"agree": 1, "disagree": 0}, "mean_difference": 7.2, "mean_absolute_difference_as_percent_of_the_mean_size": 11.7, "mean_absolute_difference_in_changes_between_members_as_percent_of_their_mean_size": 23.4}, "LDA against r²SCAN+rVV10": {"on_each_member's_sign": {"agree": 2, "disagree": 0}, "on_each_pair's_order": {"agree": 1, "disagree": 0}, "mean_difference": -6.6, "mean_absolute_difference_as_percent_of_the_mean_size": 10.8, "mean_absolute_difference_in_changes_between_members_as_percent_of_their_mean_size": 4.8}}}, {"quantity": "the gap, in eV", "methods_and_checks": ["DFT in VASP at 0 K, in small ordered cells, from structures that the learned potential PET-MAD proposed. Each functional has its own relaxations, but for the hybrids and any G₀W₀, which are on the r²SCAN+rVV10 structures. Of the checks against measurements that bear on such cells, HSE06 passed 1 and missed none, as the members' records say. A doped cell is one arrangement in one shape of cell, either of which can decide the sign of a change."], "members": [{"member": "Ba", "note": "As the cell repeats, its added W and Mg atoms form endless rows of sites under 4 Å apart. Its own record lists a doubt.", "r²SCAN+rVV10": 2.32, "PBEsol": 1.99, "LDA": 1.97, "HSE06": 3.29, "dielectric-dependent hybrid": 3.66}, {"member": "Sr", "note": "As the cell repeats, its added W and Mg atoms form endless rows of sites under 4 Å apart.", "r²SCAN+rVV10": 2.58, "PBEsol": 2.26, "LDA": 2.22, "HSE06": 3.59, "dielectric-dependent hybrid": 4.05}], "agreement": {"margin": 0.02, "all methods": {"on_each_member's_sign": {"agree": 2, "disagree": 0}, "on_each_pair's_order": {"agree": 1, "disagree": 0}}, "PBEsol against r²SCAN+rVV10": {"on_each_member's_sign": {"agree": 2, "disagree": 0}, "on_each_pair's_order": {"agree": 1, "disagree": 0}, "mean_difference": -0.325, "mean_absolute_difference_as_percent_of_the_mean_size": 13.3, "mean_absolute_difference_in_changes_between_members_as_percent_of_their_mean_size": 3.8}, "LDA against r²SCAN+rVV10": {"on_each_member's_sign": {"agree": 2, "disagree": 0}, "on_each_pair's_order": {"agree": 1, "disagree": 0}, "mean_difference": -0.355, "mean_absolute_difference_as_percent_of_the_mean_size": 14.5, "mean_absolute_difference_in_changes_between_members_as_percent_of_their_mean_size": 3.8}, "HSE06 against r²SCAN+rVV10": {"on_each_member's_sign": {"agree": 2, "disagree": 0}, "on_each_pair's_order": {"agree": 1, "disagree": 0}, "mean_difference": 0.99, "mean_absolute_difference_as_percent_of_the_mean_size": 40.4, "mean_absolute_difference_in_changes_between_members_as_percent_of_their_mean_size": 15.4}, "dielectric-dependent hybrid against r²SCAN+rVV10": {"on_each_member's_sign": {"agree": 2, "disagree": 0}, "on_each_pair's_order": {"agree": 1, "disagree": 0}, "mean_difference": 1.41, "mean_absolute_difference_as_percent_of_the_mean_size": 57.3, "mean_absolute_difference_in_changes_between_members_as_percent_of_their_mean_size": 50.0}}}]}